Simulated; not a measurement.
{"formula": "Pt5Cu2Au", "space_group": "Pbam", "property": "plasma frequency and Fermi velocity", "method": {"name": "r²SCAN", "program": "The DFT code and BoltzTraP2 26.3.1", "known_error": "In our tests on 28 metals, its plasma frequencies missed the measured ones by 13% in the median and were mostly too high, most of all in the magnets Fe and FeSn, at 1.7 and 2.6 times the measured."}, "notes": ["BoltzTraP2 interpolated the bands from 14663 irreducible k-points. The sums over the Fermi surface are at 300 K, without spin–orbit coupling. The plasma frequency is Drude's, unscreened. All electrons are taken to have one mean free path λ, which isn't calculated. Correlations that make electrons heavier are left out."], "structure": {"cell": {"a": 5.496, "b": 10.966, "c": 3.903}, "sites": [["Pt", "2a", 0, 0, 0], ["Pt", "4g", 0.0125, 0.2475, 0], ["Pt", "4h", 0.2411, 0.871, 0.5], ["Cu", "4h", 0.2451, 0.6245, 0.5], ["Au", "2c", 0, 0.5, 0]], "relaxed_in": "r²SCAN", "starting_structure": "a calculated one from the Alexandria database"}, "values": {"plasma_frequency_eV": 4.63, "rms_fermi_velocity_1e5_m_per_s": 3.57, "resistivity_times_mean_free_path_1e-16_ohm_m2": 9.44, "lowest_plasma_frequency_eV": 4.32, "highest_plasma_frequency_eV": 4.87, "resistivity_times_mean_free_path_along_best_axis_1e-16_ohm_m2": 8.84, "resistivity_times_mean_free_path_along_worst_axis_1e-16_ohm_m2": 10.6}, "ground_state": {"method": "r²SCAN", "program": "dft", "energy_above_hull_meV_per_atom": 44, "magnetic_order": "none"}, "notes_on_the_results": {"notes": ["The plasma frequency is 4.87 eV along a, 4.69 along b and 4.32 along c, with a root mean square of 4.63. On their own k-mesh, these sums have 0.94 states per eV and atom at the Fermi level.", "The resistivity times λ is 8.84 × 10⁻¹⁶ Ω m² along a, 9.07 along b and 10.6 along c, with a harmonic mean of 9.44."]}, "run_times": {"this_property": ["r²SCAN single point with band energies, 52 runs (16 atoms, 180 k-points): from 21 s (bands at 530 k-points) to 1.9 min (bands at 611 k-points) on 16 vCPUs, summing to 48 min.", "BoltzTraP2, band interpolation and Boltzmann transport, 5 runs (16 atoms, 13 bands): from 4 s (64 irreducible k-points) to 40 s (2,652 irreducible k-points) on 4 vCPUs (Intel Xeon), summing to 67 s.", "BoltzTraP2, band interpolation and Boltzmann transport, 2 runs (16 atoms, 13 bands): 3.0 min (7,191 irreducible k-points) and 13 min (14,663 irreducible k-points) on 32 vCPUs (Intel Xeon).", "Together these used 21 vCPU-hours."]}}